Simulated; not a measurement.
{"formula": "Ga3AsSe3", "space_group": "Cm", "property": "spin–orbit splittings at the band edges", "method": {"name": "r²SCAN with spin–orbit coupling", "program": "dft", "known_error": "In our tests on 11 semiconductors with no atom heavier than tellurium, r²SCAN's split-off energies were typically 5% under the measured ones (in Carrier and Wei, arXiv:cond-mat/0403409), while its gaps are usually too narrow, and its spin splittings have had only one test against measurement (Sakano et al., arXiv:1205.3005)."}, "notes": ["The bands, and so the gap, were made self-consistent with spin–orbit coupling, with no atom moved.", "Coordinates of k are in the reciprocal axes of the conventional cell."], "caution": "The crystal's structure or ground state is in some doubt; see the notes after the results.", "structure": {"cell": {"a": 12.975, "b": 3.88, "c": 6.787, "beta": 99.2}, "sites": [["Ga", "2a", 0, 0, 0], ["Ga", "2a", 0.2313, 0, 0.7664], ["Ga", "2a", 0.4937, 0, 0.5056], ["As", "2a", 0.4231, 0, 0.8157], ["Se", "2a", 0.1821, 0, 0.0816], ["Se", "2a", 0.6821, 0, 0.5427], ["Se", "2a", 0.9213, 0, 0.3095]], "relaxed_in": "r²SCAN+rVV10", "starting_structure": "a calculated one, made by putting other elements into a structure from the Materials Project or the Crystallography Open Database and relaxing it with the learned potential PET-OMat"}, "values": {"r²SCAN_gap_without_the_coupling_eV": 0.82, "r²SCAN_gap_with_the_coupling_eV": 0.82, "valence_top_at": "near k = (0.78, 0, −0.14)", "conduction_bottom_at": "Γ", "valence_spin_splitting_meV": 1, "conduction_spin_splitting_meV": 0, "conduction_spin_splitting_coefficient_α_eV_Å": 0.24}, "measured": ["Measured on Ga2.25As0.75Se2.25 (alloy, sphalerite, F-43m): band gap 1.7 eV (conductivity and Hall vs temperature)."], "ground_state": {"method": "r²SCAN+rVV10", "program": "dft", "energy_above_hull_meV_per_atom": 10, "magnetic_order": "none"}, "notes_on_the_results": {"notes": ["Without the coupling, neither edge is a threefold level that lies clear of the other bands, so no split-off energy is given.", "Spins at the valence edge: the band's two branches lie within 1 meV of each other. The edge lies 0.183 Å⁻¹ from the zone-boundary point k = (1, 0, 0), where time reversal makes them meet, and 8.0 meV higher than the band there. That is more than the splitting, so the edge has been moved by something else, and no linear coefficient describes it.", "Spins at the conduction edge: the band's two branches lie within 1 meV of each other. Near Γ they part by 2αk, with a linear coefficient α of 0.24 eV Å roughly along [0 0 1], 0.19 along [0 1 0], and next to nothing at right angles to both. The spins circle round the point at right angles to k, in Rashba's pattern. Their component along any one axis makes up at most 63% of their squared length, with each direction of k weighted by its splitting squared. Rashba's pattern makes up 96% of the spins' squared length, with the same weights.", "The remaining notes are on the crystal's structure and ground state.", "At its size, the gap in r²SCAN+rVV10 is typically 20 to 40% too narrow, by our tests, and can be under half the real one."]}, "run_times": {"this_property": ["r²SCAN single point, 2 runs (7 atoms): 8 s (60 k-points) and 22 s (240 k-points) on 4 vCPUs (AMD EPYC).", "r²SCAN single point with band energies (7 atoms, 128 k-points, bands at 226 k-points): 17 s on 16 vCPUs (AMD EPYC).", "r²SCAN single point with band energies, 2 runs (7 atoms, 128 k-points): 19 s (bands at 21 k-points) and 20 s (bands at 10 k-points) on 4 vCPUs (AMD EPYC).", "r²SCAN+SOC single point with band energies (7 atoms, 96 k-points, with a search for the band edges over many further k-points): 35 s on 16 vCPUs (AMD EPYC).", "Together these used 18 vCPU-minutes."]}}